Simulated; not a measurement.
{"formula": "K3PaGe2Te6", "space_group": "C2/m", "property": "orbital make-up of the electronic states", "method": {"name": "r²SCAN+rVV10, with Löwdin's projections of the states", "program": "our DFT code", "known_error": "In our tests on 61 crystals, our DFT code and VASP agreed within 0.05 eV on a centre and 1 point on a share nine times in ten, but another choice of orbitals often changes a share by 10 to 60% of itself, and typically moves a centre by 0.1 eV, or by 0.3 for an early metal's d and 0.7 for a metal's p."}, "notes": ["Our DFT code projects the states on free atoms' orbitals, made orthogonal by Löwdin's method, and our own script averages over energy, so counts and shares are approximate.", "A shell's centre is the mean energy of the middle 80% of its filled states, over all its element's atoms, and its marks are the means around their 10% and 90% points. Its count includes its share of the bonds, so a formally empty shell has one too.", "Energies are from the valence-band top, and states are counted down to −12 eV, or −17 for K 3p, Pa 6d, Ge 4s, Ge 4p, Te 5s and Te 5p. A shell may have gaps between its marks, so its centre is a mean and needn't be a level. Weight in a distant band can pull a mark far out, and the centre too.", "In reality the 5f states of Pa are much changed by spin–orbit coupling and by correlation, which are left out, so their figures are only a rough guide.", "The shares of the highest filled and the lowest empty state are means over any states that are degenerate with them. Those within 0.3 eV can differ, since a flatter band nearby can outweigh that state.", "The rest of the states lies in shells that aren't named, such as most elements' outer s, or in no orbital, as between the atoms. Most metals' empty p shells aren't projected on, so their neighbours' counts and shares take in part of that weight.", "The d shell of Pa is wide enough to take in part of the neighbours' states, so its weight in the filled states can be too high.", "These states are calculated without spin–orbit coupling, which would split Te 5p.", "The remaining notes are on the crystal's structure and ground state.", "Few compounds of Pa have been made, so a missing competing phase is likelier than usual.", "Without spin–orbit coupling, a narrow gap in r²SCAN+rVV10 of a compound of Sb, Te, Hg or Tl can be too wide as well as too narrow.", "With spin–orbit coupling a gap in r²SCAN+rVV10 is usually too narrow, so it needn't be nearer the real one than the gap without."], "structure": {"cell": {"a": 7.675, "b": 13.291, "c": 8.369, "beta": 107.77}, "sites": [["K", "2a", 0, 0, 0], ["K", "4g", 0, 0.3314, 0], ["Pa", "2d", 0, 0.5, 0.5], ["Ge", "4h", 0, 0.1663, 0.5], ["Te", "4i", 0.2354, 0, 0.7016], ["Te", "8j", 0.2329, 0.334, 0.7011]], "relaxed_in": "r²SCAN+rVV10", "starting_structure": "a calculated one from the Alexandria database"}, "values": {"filled_shells": {"K 3p": {"electrons_per_atom": 6.0, "centre_eV": -13.92, "lower_mark_eV": -14.0, "upper_mark_eV": -13.9}, "Pa 6d": {"electrons_per_atom": 2.9, "centre_eV": null, "lower_mark_eV": null, "upper_mark_eV": -0.7}, "Pa 5f": {"electrons_per_atom": 1.7, "centre_eV": -0.83, "lower_mark_eV": -2.2, "upper_mark_eV": -0.2}, "Ge 4s": {"electrons_per_atom": 1.9, "centre_eV": -6.53, "lower_mark_eV": -10.3, "upper_mark_eV": -0.4}, "Ge 4p": {"electrons_per_atom": 2.0, "centre_eV": null, "lower_mark_eV": null, "upper_mark_eV": -1.5}, "Te 5s": {"electrons_per_atom": 1.7, "centre_eV": -10.27, "lower_mark_eV": -11.0, "upper_mark_eV": -8.2}, "Te 5p": {"electrons_per_atom": 4.5, "centre_eV": -1.67, "lower_mark_eV": -3.6, "upper_mark_eV": -0.5}}, "shares_within_0.3_eV_of_the_valence_band_top_percent": {"Te 5p": 60, "Ge 4s": 17, "Pa 5f": 15, "Pa 6d": 4, "Ge 4p": 1, "the rest": 2}, "shares_within_0.3_eV_of_the_conduction_band_bottom_percent": {"Pa 5f": 92, "Te 5p": 3, "Ge 4p": 2, "the rest": 1}, "shares_of_the_highest_filled_state_percent": {"Te 5p": 63, "Ge 4s": 20, "Pa 5f": 15, "the rest": 3}, "shares_of_the_lowest_empty_state_percent": {"Pa 5f": 97, "Ge 4p": 1, "the rest": 1}}, "ground_state": {"method": "r²SCAN+rVV10", "program": "our DFT code", "energy_above_hull_meV_per_atom": 20, "magnetic_order": "none"}, "notes_on_the_results": {"notes": ["Part of Pa 6d lies far down, among the s bands, which pull its lower mark down to −10.3 eV, and can pull its centre too, which comes out at −3.00 eV, so neither is given as a value.", "Part of Ge 4p lies far down, among the s bands, which pull its lower mark down to −9.4 eV, and can pull its centre too, which comes out at −3.27 eV, so neither is given as a value.", "The highest energy at which K 3p holds most of the states is −13.83 eV, and the next band begins 2.20 eV above that."]}, "run_times": {"this_property": ["Our DFT code, r²SCAN+rVV10 single point with density of states (12 atoms, 4×4×4 k-mesh, 567-point k-mesh for the density of states): 72 s on 16 vCPUs (Intel Xeon)."]}}